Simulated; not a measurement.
{"series": "interstitial H in a stack of Hf₀.₅Zr₀.₅O₂/SiO₂ on Si(001), by its depth at interface 3, the second interface of SiO₂ with Hf₀.₅Zr₀.₅O₂", "what_changes": "its depth, and with it the local bonds and strain, and the potential of any built-in field, which in a glass is an accident of this small cell", "about": "These values are gathered from the members' own records, and the series may have further members that aren't given here. A pair of members is compared in the methods that have both. The methods disagree on it if two put it in opposite orders, each by more than any stated margin, and it's otherwise too close to tell if one is within that margin. Signs are counted likewise. A percentage is null where the mean size is within the margin. Agreement between methods doesn't show that they're right.", "quantities": [{"quantity": "the formation energy of charge 0, in eV, with atoms exchanged with their elements", "methods_and_checks": ["Plane-wave PAW DFT, with waves that fade out about a cutoff of 510 eV and end at 561, the one k-point (¼, ¼, ¼) and 0.01 eV of Gaussian smearing. The meta-GGA r²SCAN and the screened hybrid HSE06 each relaxed all the atoms, at a fixed lattice. Each cell is a periodic stack of 200 to 350 atoms or so, and a charge's images are corrected for in a model of layered dielectrics. Each charge has the lowest form that a search found near that site with the charge kept at the defect. Where a level lies outside the stack's gap, one of its charges is only metastable, and may lie several eV over a form that gives its carrier to the bands. A layer's band edges are calculated apart, in the same functional on a k-mesh, and lined up by the potential at its inner atoms. They are the bulk material's, and lack a thin layer's confinement, though a monolayer's are those of the lone sheet. A crystal's have r²SCAN's shift from spin–orbit coupling, which nothing else has, and a glass's lie in the tails of its bands. Against 10 measured levels of dangling bonds at Si and SiC under SiO₂, HSE06 was 0.58 eV off on average (28% of the gap). That failed our check, as it did no better between like cases than predicting no change. On Si its +1/0 levels were on average 0.31 eV too low (28%), and its 0/−1 levels 0.13 eV too high (12%). On SiC those of a C adatom over a second-layer C, which may not be the measured centre, were 2.01 eV too high (62%). Against 46 measured levels of main-group defects in bulk crystals, placed in the middle of such stacks' channels, HSE06 gave a value for 43, and was 0.13 eV off on average (7% of the gap). That missed our marks, but beat predicting no change between like cases. Against 24 measured levels of transition metals placed likewise, HSE06 was 0.18 eV off on average (13% of the gap). That passed our check. Against 9 measured levels in insulators, which are less surely assigned, HSE06 gave a value for 7, and was 0.54 eV off on average (8% of the insulator's calculated gap), mostly too low. That missed our marks, but beat predicting no change between like cases. Against 36 measured valence offsets at insulators, HSE06 was 0.73 eV off on average (36% of their size), mostly too low. That missed our marks, but beat predicting no change between like cases. HSE06's isotropic hyperfine couplings were a median of 22% from 9 measured ones. That missed our marks, but beat predicting no change between like cases."], "members": [{"member": "4.8 Å into the amorphous Hf₀.₅Zr₀.₅O₂ from interface 2, the first interface of SiO₂ with Hf₀.₅Zr₀.₅O₂ (started beside O193)", "note": "In HSE06's charge 0 the H is no atom or hydride, but still a proton on an anion, and each electron beyond charge +1 lies on the stack's own atoms beside it.", "HSE06": 1.49, "HISS": 1.49, "r²SCAN": 1.5}, {"member": "1.5 Å into the amorphous Hf₀.₅Zr₀.₅O₂ from interface 3, the second interface of SiO₂ with Hf₀.₅Zr₀.₅O₂ (started beside O280)", "note": "In charge 0 the atoms ended in different forms in HSE06 and r²SCAN, so part of their difference is one of structure.", "HSE06": 2.57, "HISS": 2.59, "r²SCAN": 2.44}, {"member": "0.3 Å into the amorphous SiO₂ from interface 4, the lower (001) face of Si under SiO₂ (started beside O223)", "HSE06": 1.62, "HISS": 1.75, "r²SCAN": 1.44}], "agreement": {"margin": 0.05, "all methods": {"on_each_member's_sign": {"agree": 3, "disagree": 0}, "on_each_pair's_order": {"agree": 2, "disagree": 1}}, "HISS against HSE06": {"on_each_member's_sign": {"agree": 3, "disagree": 0}, "on_each_pair's_order": {"agree": 3, "disagree": 0}, "mean_difference": 0.05, "mean_absolute_difference_as_percent_of_the_mean_size": 2.6, "mean_absolute_difference_in_changes_between_members_as_percent_of_their_mean_size": 12.0}, "r²SCAN against HSE06": {"on_each_member's_sign": {"agree": 3, "disagree": 0}, "on_each_pair's_order": {"agree": 2, "disagree": 1}, "mean_difference": -0.1, "mean_absolute_difference_as_percent_of_the_mean_size": 5.6, "mean_absolute_difference_in_changes_between_members_as_percent_of_their_mean_size": 17.6}}}, {"quantity": "the level +1/0, in eV over the valence edge of Si", "methods_and_checks": ["Plane-wave PAW DFT, with waves that fade out about a cutoff of 510 eV and end at 561, the one k-point (¼, ¼, ¼) and 0.01 eV of Gaussian smearing. The meta-GGA r²SCAN and the screened hybrid HSE06 each relaxed all the atoms, at a fixed lattice. Each cell is a periodic stack of 200 to 350 atoms or so, and a charge's images are corrected for in a model of layered dielectrics. Each charge has the lowest form that a search found near that site with the charge kept at the defect. Where a level lies outside the stack's gap, one of its charges is only metastable, and may lie several eV over a form that gives its carrier to the bands. A layer's band edges are calculated apart, in the same functional on a k-mesh, and lined up by the potential at its inner atoms. They are the bulk material's, and lack a thin layer's confinement, though a monolayer's are those of the lone sheet. A crystal's have r²SCAN's shift from spin–orbit coupling, which nothing else has, and a glass's lie in the tails of its bands. Against 10 measured levels of dangling bonds at Si and SiC under SiO₂, HSE06 was 0.58 eV off on average (28% of the gap). That failed our check, as it did no better between like cases than predicting no change. On Si its +1/0 levels were on average 0.31 eV too low (28%), and its 0/−1 levels 0.13 eV too high (12%). On SiC those of a C adatom over a second-layer C, which may not be the measured centre, were 2.01 eV too high (62%). Against 46 measured levels of main-group defects in bulk crystals, placed in the middle of such stacks' channels, HSE06 gave a value for 43, and was 0.13 eV off on average (7% of the gap). That missed our marks, but beat predicting no change between like cases. Against 24 measured levels of transition metals placed likewise, HSE06 was 0.18 eV off on average (13% of the gap). That passed our check. Against 9 measured levels in insulators, which are less surely assigned, HSE06 gave a value for 7, and was 0.54 eV off on average (8% of the insulator's calculated gap), mostly too low. That missed our marks, but beat predicting no change between like cases. Against 36 measured valence offsets at insulators, HSE06 was 0.73 eV off on average (36% of their size), mostly too low. That missed our marks, but beat predicting no change between like cases. HSE06's isotropic hyperfine couplings were a median of 22% from 9 measured ones. That missed our marks, but beat predicting no change between like cases."], "members": [{"member": "in charge +1, 4.9 Å into the amorphous Hf₀.₅Zr₀.₅O₂ from interface 2, the first interface of SiO₂ with Hf₀.₅Zr₀.₅O₂; in charge 0, 4.8 Å into the amorphous Hf₀.₅Zr₀.₅O₂ from interface 2, the first interface of SiO₂ with Hf₀.₅Zr₀.₅O₂ (started beside O193)", "note": "In HSE06 these two charges are never the lowest together. In HSE06's charge 0 the H is no atom or hydride, but still a proton on an anion, and each electron beyond charge +1 lies on the stack's own atoms beside it.", "HSE06": 1.25, "HISS": 1.41, "TASK": 1.06, "r²SCAN": 0.95}, {"member": "in charge +1, 1.0 Å into the amorphous Hf₀.₅Zr₀.₅O₂ from interface 3, the second interface of SiO₂ with Hf₀.₅Zr₀.₅O₂; in charge 0, 1.5 Å into the amorphous Hf₀.₅Zr₀.₅O₂ from interface 3, the second interface of SiO₂ with Hf₀.₅Zr₀.₅O₂ (started beside O280)", "note": "In HSE06 these two charges are never the lowest together. In charge 0 the atoms ended in different forms in HSE06 and r²SCAN, so part of their difference is one of structure.", "HSE06": 2.26, "HISS": 2.42, "TASK": 2.1, "r²SCAN": 1.82}, {"member": "in charge +1, 1.2 Å into the amorphous SiO₂ from interface 3, the second interface of SiO₂ with Hf₀.₅Zr₀.₅O₂; in charge 0, 0.3 Å into the amorphous SiO₂ from interface 4, the lower (001) face of Si under SiO₂ (started beside O223)", "note": "In HSE06 these two charges are never the lowest together.", "HSE06": 1.28, "HISS": 1.6, "TASK": 0.72}]}, {"quantity": "the formation energy of charge +1, in eV, with atoms exchanged with their elements and the Fermi level at the valence edge of Si", "methods_and_checks": ["Plane-wave PAW DFT, with waves that fade out about a cutoff of 510 eV and end at 561, the one k-point (¼, ¼, ¼) and 0.01 eV of Gaussian smearing. The meta-GGA r²SCAN and the screened hybrid HSE06 each relaxed all the atoms, at a fixed lattice. Each cell is a periodic stack of 200 to 350 atoms or so, and a charge's images are corrected for in a model of layered dielectrics. Each charge has the lowest form that a search found near that site with the charge kept at the defect. Where a level lies outside the stack's gap, one of its charges is only metastable, and may lie several eV over a form that gives its carrier to the bands. A layer's band edges are calculated apart, in the same functional on a k-mesh, and lined up by the potential at its inner atoms. They are the bulk material's, and lack a thin layer's confinement, though a monolayer's are those of the lone sheet. A crystal's have r²SCAN's shift from spin–orbit coupling, which nothing else has, and a glass's lie in the tails of its bands. Against 10 measured levels of dangling bonds at Si and SiC under SiO₂, HSE06 was 0.58 eV off on average (28% of the gap). That failed our check, as it did no better between like cases than predicting no change. On Si its +1/0 levels were on average 0.31 eV too low (28%), and its 0/−1 levels 0.13 eV too high (12%). On SiC those of a C adatom over a second-layer C, which may not be the measured centre, were 2.01 eV too high (62%). Against 46 measured levels of main-group defects in bulk crystals, placed in the middle of such stacks' channels, HSE06 gave a value for 43, and was 0.13 eV off on average (7% of the gap). That missed our marks, but beat predicting no change between like cases. Against 24 measured levels of transition metals placed likewise, HSE06 was 0.18 eV off on average (13% of the gap). That passed our check. Against 9 measured levels in insulators, which are less surely assigned, HSE06 gave a value for 7, and was 0.54 eV off on average (8% of the insulator's calculated gap), mostly too low. That missed our marks, but beat predicting no change between like cases. Against 36 measured valence offsets at insulators, HSE06 was 0.73 eV off on average (36% of their size), mostly too low. That missed our marks, but beat predicting no change between like cases. HSE06's isotropic hyperfine couplings were a median of 22% from 9 measured ones. That missed our marks, but beat predicting no change between like cases."], "members": [{"member": "4.9 Å into the amorphous Hf₀.₅Zr₀.₅O₂ from interface 2, the first interface of SiO₂ with Hf₀.₅Zr₀.₅O₂ (started beside O193)", "note": "In HSE06's charge 0 the H is no atom or hydride, but still a proton on an anion, and each electron beyond charge +1 lies on the stack's own atoms beside it.", "HSE06": 0.24, "HISS": 0.08, "r²SCAN": 0.55}, {"member": "2.0 Å into the amorphous Hf₀.₅Zr₀.₅O₂ from interface 3, the second interface of SiO₂ with Hf₀.₅Zr₀.₅O₂ (started beside O184)", "HSE06": -0.07, "HISS": -0.25, "r²SCAN": 0.25}, {"member": "1.4 Å into the amorphous Hf₀.₅Zr₀.₅O₂ from interface 3, the second interface of SiO₂ with Hf₀.₅Zr₀.₅O₂ (started beside O240)", "note": "In HSE06 these atoms have left their sites in the clean stack, by up to 1.5 Å: in charge −1, O193. The energies and levels of such a charge include that rearrangement.", "HSE06": -0.33, "HISS": -0.52, "r²SCAN": 0.01}, {"member": "1.4 Å into the amorphous Hf₀.₅Zr₀.₅O₂ from interface 3, the second interface of SiO₂ with Hf₀.₅Zr₀.₅O₂ (started beside O159)", "note": "A cell of twice the area moves HSE06's energy of charge −1 by -0.29 eV, so the values aren't converged to better than that.", "HSE06": -0.33, "HISS": -0.51, "r²SCAN": 0.0}, {"member": "1.0 Å into the amorphous Hf₀.₅Zr₀.₅O₂ from interface 3, the second interface of SiO₂ with Hf₀.₅Zr₀.₅O₂ (started beside O280)", "note": "In charge 0 the atoms ended in different forms in HSE06 and r²SCAN, so part of their difference is one of structure.", "HISS": 0.17, "r²SCAN": 0.62}, {"member": "1.2 Å into the amorphous SiO₂ from interface 3, the second interface of SiO₂ with Hf₀.₅Zr₀.₅O₂ (started beside O223)", "HSE06": 0.33, "HISS": 0.16, "r²SCAN": 0.68}, {"member": "2.8 Å into the amorphous SiO₂ from interface 3, the second interface of SiO₂ with Hf₀.₅Zr₀.₅O₂ (started beside O186)", "note": "In HSE06 these atoms have left their sites in the clean stack, by up to 1.7 Å: in charge −1, O276. The energies and levels of such a charge include that rearrangement.", "HSE06": -0.12, "HISS": -0.3, "r²SCAN": 0.23}, {"member": "2.8 Å into the amorphous SiO₂ from interface 3, the second interface of SiO₂ with Hf₀.₅Zr₀.₅O₂ (started beside O145)", "HSE06": -0.12, "r²SCAN": 0.23}]}, {"quantity": "the level 0/−1, in eV over the valence edge of Si", "methods_and_checks": ["Plane-wave PAW DFT, with waves that fade out about a cutoff of 510 eV and end at 561, the one k-point (¼, ¼, ¼) and 0.01 eV of Gaussian smearing. The meta-GGA r²SCAN and the screened hybrid HSE06 each relaxed all the atoms, at a fixed lattice. Each cell is a periodic stack of 200 to 350 atoms or so, and a charge's images are corrected for in a model of layered dielectrics. Each charge has the lowest form that a search found near that site with the charge kept at the defect. Where a level lies outside the stack's gap, one of its charges is only metastable, and may lie several eV over a form that gives its carrier to the bands. A layer's band edges are calculated apart, in the same functional on a k-mesh, and lined up by the potential at its inner atoms. They are the bulk material's, and lack a thin layer's confinement, though a monolayer's are those of the lone sheet. A crystal's have r²SCAN's shift from spin–orbit coupling, which nothing else has, and a glass's lie in the tails of its bands. Against 10 measured levels of dangling bonds at Si and SiC under SiO₂, HSE06 was 0.58 eV off on average (28% of the gap). That failed our check, as it did no better between like cases than predicting no change. On Si its +1/0 levels were on average 0.31 eV too low (28%), and its 0/−1 levels 0.13 eV too high (12%). On SiC those of a C adatom over a second-layer C, which may not be the measured centre, were 2.01 eV too high (62%). Against 46 measured levels of main-group defects in bulk crystals, placed in the middle of such stacks' channels, HSE06 gave a value for 43, and was 0.13 eV off on average (7% of the gap). That missed our marks, but beat predicting no change between like cases. Against 24 measured levels of transition metals placed likewise, HSE06 was 0.18 eV off on average (13% of the gap). That passed our check. Against 9 measured levels in insulators, which are less surely assigned, HSE06 gave a value for 7, and was 0.54 eV off on average (8% of the insulator's calculated gap), mostly too low. That missed our marks, but beat predicting no change between like cases. Against 36 measured valence offsets at insulators, HSE06 was 0.73 eV off on average (36% of their size), mostly too low. That missed our marks, but beat predicting no change between like cases. HSE06's isotropic hyperfine couplings were a median of 22% from 9 measured ones. That missed our marks, but beat predicting no change between like cases."], "members": [{"member": "in charge 0, 4.8 Å into the amorphous Hf₀.₅Zr₀.₅O₂ from interface 2, the first interface of SiO₂ with Hf₀.₅Zr₀.₅O₂; in charge −1, 4.7 Å into the amorphous Hf₀.₅Zr₀.₅O₂ from interface 3, the second interface of SiO₂ with Hf₀.₅Zr₀.₅O₂ (started beside O193)", "note": "In HSE06 these two charges are never the lowest together. In HSE06's charge 0 the H is no atom or hydride, but still a proton on an anion, and each electron beyond charge +1 lies on the stack's own atoms beside it.", "HSE06": -0.75, "HISS": -0.61, "TASK": -1.3, "r²SCAN": -1.05}, {"member": "in charge 0, 1.5 Å into the amorphous Hf₀.₅Zr₀.₅O₂ from interface 3, the second interface of SiO₂ with Hf₀.₅Zr₀.₅O₂; in charge −1, 1.6 Å into the amorphous Hf₀.₅Zr₀.₅O₂ from interface 3, the second interface of SiO₂ with Hf₀.₅Zr₀.₅O₂ (started beside O280)", "note": "In HSE06 these two charges are never the lowest together. In charge 0 the atoms ended in different forms in HSE06 and r²SCAN, so part of their difference is one of structure.", "HSE06": -0.61, "HISS": -0.39, "TASK": -1.15, "r²SCAN": -0.79}, {"member": "in charge 0, 0.3 Å into the amorphous SiO₂ from interface 4, the lower (001) face of Si under SiO₂; in charge −1, 2.2 Å into the amorphous SiO₂ from interface 3, the second interface of SiO₂ with Hf₀.₅Zr₀.₅O₂ (started beside O223)", "note": "In HSE06 these two charges are never the lowest together.", "HSE06": -0.27, "HISS": -0.19, "TASK": -0.37, "r²SCAN": -0.39}], "agreement": {"margin": 0.05, "HISS against HSE06": {"on_each_member's_sign": {"agree": 3, "disagree": 0}, "on_each_pair's_order": {"agree": 3, "disagree": 0}, "mean_difference": 0.147, "mean_absolute_difference_as_percent_of_the_mean_size": 27.0, "mean_absolute_difference_in_changes_between_members_as_percent_of_their_mean_size": 29.2}, "TASK against HSE06": {"on_each_member's_sign": {"agree": 3, "disagree": 0}, "on_each_pair's_order": {"agree": 3, "disagree": 0}, "mean_difference": -0.397, "mean_absolute_difference_as_percent_of_the_mean_size": 73.0, "mean_absolute_difference_in_changes_between_members_as_percent_of_their_mean_size": 93.8}, "r²SCAN against HSE06": {"on_each_member's_sign": {"agree": 3, "disagree": 0}, "on_each_pair's_order": {"agree": 3, "disagree": 0}, "mean_difference": -0.2, "mean_absolute_difference_as_percent_of_the_mean_size": 36.8, "mean_absolute_difference_in_changes_between_members_as_percent_of_their_mean_size": 37.5}}}, {"quantity": "the level +1/−1, in eV over the valence edge of Si", "methods_and_checks": ["Plane-wave PAW DFT, with waves that fade out about a cutoff of 510 eV and end at 561, the one k-point (¼, ¼, ¼) and 0.01 eV of Gaussian smearing. The meta-GGA r²SCAN and the screened hybrid HSE06 each relaxed all the atoms, at a fixed lattice. Each cell is a periodic stack of 200 to 350 atoms or so, and a charge's images are corrected for in a model of layered dielectrics. Each charge has the lowest form that a search found near that site with the charge kept at the defect. Where a level lies outside the stack's gap, one of its charges is only metastable, and may lie several eV over a form that gives its carrier to the bands. A layer's band edges are calculated apart, in the same functional on a k-mesh, and lined up by the potential at its inner atoms. They are the bulk material's, and lack a thin layer's confinement, though a monolayer's are those of the lone sheet. A crystal's have r²SCAN's shift from spin–orbit coupling, which nothing else has, and a glass's lie in the tails of its bands. Against 10 measured levels of dangling bonds at Si and SiC under SiO₂, HSE06 was 0.58 eV off on average (28% of the gap). That failed our check, as it did no better between like cases than predicting no change. On Si its +1/0 levels were on average 0.31 eV too low (28%), and its 0/−1 levels 0.13 eV too high (12%). On SiC those of a C adatom over a second-layer C, which may not be the measured centre, were 2.01 eV too high (62%). Against 46 measured levels of main-group defects in bulk crystals, placed in the middle of such stacks' channels, HSE06 gave a value for 43, and was 0.13 eV off on average (7% of the gap). That missed our marks, but beat predicting no change between like cases. Against 24 measured levels of transition metals placed likewise, HSE06 was 0.18 eV off on average (13% of the gap). That passed our check. Against 9 measured levels in insulators, which are less surely assigned, HSE06 gave a value for 7, and was 0.54 eV off on average (8% of the insulator's calculated gap), mostly too low. That missed our marks, but beat predicting no change between like cases. Against 36 measured valence offsets at insulators, HSE06 was 0.73 eV off on average (36% of their size), mostly too low. That missed our marks, but beat predicting no change between like cases. HSE06's isotropic hyperfine couplings were a median of 22% from 9 measured ones. That missed our marks, but beat predicting no change between like cases."], "members": [{"member": "in charge +1, 4.9 Å into the amorphous Hf₀.₅Zr₀.₅O₂ from interface 2, the first interface of SiO₂ with Hf₀.₅Zr₀.₅O₂; in charge −1, 4.7 Å into the amorphous Hf₀.₅Zr₀.₅O₂ from interface 3, the second interface of SiO₂ with Hf₀.₅Zr₀.₅O₂ (started beside O193)", "note": "In HSE06's charge 0 the H is no atom or hydride, but still a proton on an anion, and each electron beyond charge +1 lies on the stack's own atoms beside it.", "HSE06": 0.25, "HISS": 0.4, "TASK": -0.12, "r²SCAN": -0.05}, {"member": "in charge +1, 1.4 Å into the amorphous Hf₀.₅Zr₀.₅O₂ from interface 3, the second interface of SiO₂ with Hf₀.₅Zr₀.₅O₂; in charge −1, 4.4 Å into the amorphous Hf₀.₅Zr₀.₅O₂ from interface 3, the second interface of SiO₂ with Hf₀.₅Zr₀.₅O₂ (started beside O240)", "note": "In HSE06 these atoms have left their sites in the clean stack, by up to 1.5 Å: in charge −1, O193. The energies and levels of such a charge include that rearrangement.", "TASK": 0.15, "r²SCAN": 0.26}, {"member": "in charge +1, 2.0 Å into the amorphous Hf₀.₅Zr₀.₅O₂ from interface 3, the second interface of SiO₂ with Hf₀.₅Zr₀.₅O₂; in charge −1, 3.4 Å into the amorphous Hf₀.₅Zr₀.₅O₂ from interface 3, the second interface of SiO₂ with Hf₀.₅Zr₀.₅O₂ (started beside O184)", "HSE06": 0.45, "HISS": 0.62, "TASK": 0.04, "r²SCAN": 0.12}, {"member": "in charge +1, 1.4 Å into the amorphous Hf₀.₅Zr₀.₅O₂ from interface 3, the second interface of SiO₂ with Hf₀.₅Zr₀.₅O₂; in charge −1, 1.8 Å into the amorphous Hf₀.₅Zr₀.₅O₂ from interface 3, the second interface of SiO₂ with Hf₀.₅Zr₀.₅O₂ (started beside O159)", "note": "A cell of twice the area moves HSE06's energy of charge −1 by -0.29 eV, so the values aren't converged to better than that.", "HSE06": 0.46, "HISS": 0.6, "TASK": 0.17, "r²SCAN": 0.17}, {"member": "in charge +1, 1.0 Å into the amorphous Hf₀.₅Zr₀.₅O₂ from interface 3, the second interface of SiO₂ with Hf₀.₅Zr₀.₅O₂; in charge −1, 1.6 Å into the amorphous Hf₀.₅Zr₀.₅O₂ from interface 3, the second interface of SiO₂ with Hf₀.₅Zr₀.₅O₂ (started beside O280)", "note": "In charge 0 the atoms ended in different forms in HSE06 and r²SCAN, so part of their difference is one of structure.", "HSE06": 0.82, "HISS": 1.02, "TASK": 0.48, "r²SCAN": 0.52}, {"member": "in charge +1, 1.2 Å into the amorphous SiO₂ from interface 3, the second interface of SiO₂ with Hf₀.₅Zr₀.₅O₂; in charge −1, 2.2 Å into the amorphous SiO₂ from interface 3, the second interface of SiO₂ with Hf₀.₅Zr₀.₅O₂ (started beside O223)", "HSE06": 0.51, "HISS": 0.7, "TASK": 0.17, "r²SCAN": 0.18}, {"member": "in charge +1, 2.8 Å into the amorphous SiO₂ from interface 3, the second interface of SiO₂ with Hf₀.₅Zr₀.₅O₂; in charge −1, 1.8 Å into the amorphous SiO₂ from interface 3, the second interface of SiO₂ with Hf₀.₅Zr₀.₅O₂ (started beside O145)", "HISS": 0.89, "TASK": 0.19}, {"member": "in charge +1, 2.8 Å into the amorphous SiO₂ from interface 3, the second interface of SiO₂ with Hf₀.₅Zr₀.₅O₂; in charge −1, 2.5 Å into the amorphous SiO₂ from interface 3, the second interface of SiO₂ with Hf₀.₅Zr₀.₅O₂ (started beside O186)", "note": "In HSE06 these atoms have left their sites in the clean stack, by up to 1.7 Å: in charge −1, O276. The energies and levels of such a charge include that rearrangement."}]}, {"quantity": "the formation energy of charge −1, in eV, with atoms exchanged with their elements and the Fermi level at the valence edge of Si", "methods_and_checks": ["Plane-wave PAW DFT, with waves that fade out about a cutoff of 510 eV and end at 561, the one k-point (¼, ¼, ¼) and 0.01 eV of Gaussian smearing. The meta-GGA r²SCAN and the screened hybrid HSE06 each relaxed all the atoms, at a fixed lattice. Each cell is a periodic stack of 200 to 350 atoms or so, and a charge's images are corrected for in a model of layered dielectrics. Each charge has the lowest form that a search found near that site with the charge kept at the defect. Where a level lies outside the stack's gap, one of its charges is only metastable, and may lie several eV over a form that gives its carrier to the bands. A layer's band edges are calculated apart, in the same functional on a k-mesh, and lined up by the potential at its inner atoms. They are the bulk material's, and lack a thin layer's confinement, though a monolayer's are those of the lone sheet. A crystal's have r²SCAN's shift from spin–orbit coupling, which nothing else has, and a glass's lie in the tails of its bands. Against 10 measured levels of dangling bonds at Si and SiC under SiO₂, HSE06 was 0.58 eV off on average (28% of the gap). That failed our check, as it did no better between like cases than predicting no change. On Si its +1/0 levels were on average 0.31 eV too low (28%), and its 0/−1 levels 0.13 eV too high (12%). On SiC those of a C adatom over a second-layer C, which may not be the measured centre, were 2.01 eV too high (62%). Against 46 measured levels of main-group defects in bulk crystals, placed in the middle of such stacks' channels, HSE06 gave a value for 43, and was 0.13 eV off on average (7% of the gap). That missed our marks, but beat predicting no change between like cases. Against 24 measured levels of transition metals placed likewise, HSE06 was 0.18 eV off on average (13% of the gap). That passed our check. Against 9 measured levels in insulators, which are less surely assigned, HSE06 gave a value for 7, and was 0.54 eV off on average (8% of the insulator's calculated gap), mostly too low. That missed our marks, but beat predicting no change between like cases. Against 36 measured valence offsets at insulators, HSE06 was 0.73 eV off on average (36% of their size), mostly too low. That missed our marks, but beat predicting no change between like cases. HSE06's isotropic hyperfine couplings were a median of 22% from 9 measured ones. That missed our marks, but beat predicting no change between like cases."], "members": [{"member": "4.7 Å into the amorphous Hf₀.₅Zr₀.₅O₂ from interface 3, the second interface of SiO₂ with Hf₀.₅Zr₀.₅O₂ (started beside O193)", "note": "In HSE06's charge 0 the H is no atom or hydride, but still a proton on an anion, and each electron beyond charge +1 lies on the stack's own atoms beside it.", "HSE06": 0.74, "HISS": 0.87, "r²SCAN": 0.46}, {"member": "4.4 Å into the amorphous Hf₀.₅Zr₀.₅O₂ from interface 3, the second interface of SiO₂ with Hf₀.₅Zr₀.₅O₂ (started beside O240)", "note": "In HSE06 these atoms have left their sites in the clean stack, by up to 1.5 Å: in charge −1, O193. The energies and levels of such a charge include that rearrangement."}, {"member": "3.4 Å into the amorphous Hf₀.₅Zr₀.₅O₂ from interface 3, the second interface of SiO₂ with Hf₀.₅Zr₀.₅O₂ (started beside O184)", "HISS": 1.0, "r²SCAN": 0.49}, {"member": "1.8 Å into the amorphous Hf₀.₅Zr₀.₅O₂ from interface 3, the second interface of SiO₂ with Hf₀.₅Zr₀.₅O₂ (started beside O159)", "note": "A cell of twice the area moves HSE06's energy of charge −1 by -0.29 eV, so the values aren't converged to better than that.", "HISS": 0.68, "r²SCAN": 0.35}, {"member": "1.6 Å into the amorphous Hf₀.₅Zr₀.₅O₂ from interface 3, the second interface of SiO₂ with Hf₀.₅Zr₀.₅O₂ (started beside O280)", "note": "In charge 0 the atoms ended in different forms in HSE06 and r²SCAN, so part of their difference is one of structure.", "HSE06": 1.96, "HISS": 2.21, "r²SCAN": 1.65}, {"member": "1.8 Å into the amorphous SiO₂ from interface 3, the second interface of SiO₂ with Hf₀.₅Zr₀.₅O₂ (started beside O145)", "HSE06": 1.34, "HISS": 1.48, "r²SCAN": 1.0}, {"member": "2.2 Å into the amorphous SiO₂ from interface 3, the second interface of SiO₂ with Hf₀.₅Zr₀.₅O₂ (started beside O223)", "HSE06": 1.35, "HISS": 1.56, "r²SCAN": 1.05}, {"member": "2.5 Å into the amorphous SiO₂ from interface 3, the second interface of SiO₂ with Hf₀.₅Zr₀.₅O₂ (started beside O186)", "note": "In HSE06 these atoms have left their sites in the clean stack, by up to 1.7 Å: in charge −1, O276. The energies and levels of such a charge include that rearrangement."}]}]}